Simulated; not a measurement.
{"formula": "Mg4TiTa3N8", "space_group": "R-3m", "property": "optical response and colour of a metal", "method": {"name": "r²SCAN", "program": "dft", "known_error": "In our tests on 21 metals, its reflectance near 633 nm missed the measured one by 4 percentage points in the median, but by 19 to 28 in copper, TiN and AuAl₂, and in an earlier test by 38 in VN."}, "notes": ["The spectrum is that of independent particles, without local fields or spin–orbit coupling. The free electrons' damping isn't calculated, but taken as 0.1 eV. The transitions between bands are smeared by 0.1 eV, and their lifetimes, which would smooth peaks and dips, are left out.", "A reflectance is a flat surface's at normal incidence, and the colour is that of its mirror reflection in daylight. They and ε are means over polarisations. The film is free-standing and has that mean ε, and the sunlight is AM1.5G. The sphere is far smaller than the wavelength, and a value for a range is a mean over photon energy. The dip is the lowest clear local minimum from 390 to 750 nm, and its place is only rough.", "The lowest plasmon is taken as the first energy at which ε₁ rises through zero with an ε₂ under 2, or under 5 if that zero is sharp. The strongest peak of energy loss can lie far higher."], "values": {"unscreened_plasma_energy_of_free_electrons_eV": 4.83, "least_unscreened_plasma_energy_over_polarisations_eV": 2.83, "polarisation_of_plasmon_and_onset": "across c", "lowest_plasmon_eV": 1.92, "interband_onset_eV": null, "width_of_clear_window_above_plasmon_eV": 0.56, "reflectance_percent": {"450 nm": 27, "550 nm": 13, "633 nm": 10, "650 nm": 21}, "permittivity_at_633_nm": {"ε1": 2.1, "ε2": 0.52}, "dip_in_reflectance": {"wavelength_nm": 610, "reflectance_percent": 7}, "interband_ε2": {"0.5 eV": 2.4, "0.75 eV": 0.77, "1 eV": 0.47, "1.25 eV": 0.36, "1.5 eV": 0.39, "2 eV": 0.2, "3 eV": 7.1, "5 eV": 3.0}, "colour_CIELAB": {"L*": 43, "a*": 3, "b*": -26, "C*": 26}, "sunlight_absorbed_by_an_opaque_piece_percent": 53, "daylight_through_a_10_nm_film_percent": 90, "width_of_hyperbolic_range_eV": 0.71, "absorption_of_a_small_sphere_in_water_um2_per_um3": {"400 to 700 nm": 6.2, "700 to 1350 nm": 23}, "mean_interband_ε2_from_800_to_2500_nm": 0.67}, "structure": {"cell": {"a": 6.082, "c": 15.349}, "sites": [["Mg", "3a", 0, 0, 0], ["Mg", "9e", 0.5, 0, 0], ["Ti", "3b", 0, 0, 0.5], ["Ta", "9d", 0.5, 0, 0.5], ["N", "6c", 0, 0, 0.2479], ["N", "18h", 0.1666, 0.8334, 0.0871]], "relaxed_in": "r²SCAN", "starting_structure": "a calculated one from the Alexandria database"}, "ground_state": {"method": "r²SCAN", "program": "dft", "energy_above_hull_meV_per_atom": 62, "magnetic_order": "none"}, "notes_on_the_results": {"notes": ["The free electrons' plasma energy is 4.83 eV (5.6 across c and 2.8 along c). The plasmon is given for light polarised across c, where the crystal conducts best. With the transitions between bands, the lowest plasmon lies at 1.92 eV, where that polarisation's ε₁ rises through zero and ε₂, with the free electrons' part, is 0.70. By axis, the lowest plasmons are: 1.92 eV across c and 1.08 eV along c.", "Up to 8 eV, the mean ε₂ of the transitions between bands has a local peak of 9.0 at 3.2 eV. For light polarised across c, the ε₂ of the transitions between bands is already over 1 at 0.3 eV, the lowest energy that is looked at, so no onset is given. But it falls under 1 higher up. Counting only energies below 5 eV, it stays there longest from 0.78 eV, and that stretch ends at 2.48 eV. It stays under 1 from the plasmon up to 2.48 eV, which is a clear window of 0.56 eV.", "At 633 nm, depending on the polarisation, it reflects 6% across c and 16% along c, a contrast of 9 points by the unrounded values.", "Between 0.5 and 5 eV, a small sphere of it in water absorbs with its most prominent peak at 1.66 eV, where its cross-section for each volume is 105 μm² per μm³ and ε is −3.5 + 1.1i for the polarisation that absorbs most. The sphere's plasmon needs ε₁ near −3.5 and a small ε₂.", "From 1.14 eV to 1.85 eV the crystal is hyperbolic: ε₁ is negative for one polarisation and positive for another, and in both larger in size than ε₂. The loss matters least at 1.34 eV, where ε is −10 + 1.8i across c and 2.6 + 0.46i along c. Its lower end is set by the positive ε₁, and just beyond it ε is 0.63 + 0.65i along c. Its upper end is set by the negative ε₁, and just beyond it ε is −0.75 + 0.78i across c."]}, "run_times": {"this_property": ["r²SCAN single point with independent-particle optics (16 atoms, 7×7×7 k-mesh, 143 bands, k·p interpolation between the k-points): 94 s on 4 vCPUs (AMD EPYC)."]}}